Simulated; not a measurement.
{"formula": "Ba4TiSb4", "space_group": "P4_2/nmc", "property": "point defect", "of": {"defect": "Cr on Ti's site"}, "method": {"name": "r²SCAN+rVV10 supercell at one k-point, searched from several starting structures in PBEsol, corrected for its size, and set against HSE06's band edges", "program": "VASP 6.6.1, with our DFT code for the band edges and the permittivity, and pydefect 0.10.1 for the correction", "known_error": "Twenty-nine levels of Ti to Cu, nearly all in tetrahedral semiconductors, were 0.2 eV from measured ones on average, but both in gaps of over 3.5 eV were 0.8 too high; formation energies were 0.5 eV off for Schottky and Frenkel pairs, nearly all in halides, and a like calculation of neutral oxygen vacancies was 0.8 eV off."}, "notes": ["Charges from +2 to −4 were calculated, in a supercell of 54 atoms whose images lie 10.0 Å apart. There, at one mean-value k-point, away from Γ, VASP relaxed 35 defect structures with PBEsol, and then, with r²SCAN+rVV10, the best at each charge that the defect held. A relaxation stops, often at its first step in the second functional, once it is predicted to gain under 4 meV more in the first or 8 meV in the second, and that gain is counted. One that runs out of steps may have up to 50 meV left. The size correction (after Kumagai and Oba) uses a static permittivity of 16.5 to 17.0 by axis.", "The remaining notes are on the crystal's structure and ground state.", "Without spin–orbit coupling, a narrow gap in r²SCAN+rVV10 of a compound of Sb, Te, Hg or Tl can be too wide as well as too narrow.", "With spin–orbit coupling a gap in r²SCAN+rVV10 is usually too narrow, so it needn't be nearer the real one than the gap without."], "caution": "Some of these results are doubtful; see the notes after them.", "values": {"host_band_gap_eV": 1.09, "stable_charges": [0, -1, -2, -3], "further_charges_may_be_stable": true, "transition_levels": [{"charges": "0/-1", "above_valence_band_eV": 0.6, "below_conduction_band_eV": 0.48}, {"charges": "-1/-2", "above_valence_band_eV": 0.81, "below_conduction_band_eV": 0.28}, {"charges": "-2/-3", "above_valence_band_eV": 1.05, "below_conduction_band_eV": 0.03}], "formation_energy_with_fermi_level_at_valence_band_top_eV": {"+2": 1.76, "+1": 1.12, "0": 0.96, "-1": 1.56, "-2": 2.37, "-3": 3.43}, "formation_energy_with_fermi_level_in_mid_gap_eV": 0.96, "growth_for_these_energies": {"favours_the_defect": "most", "chemical_potentials_from_elements_at_0_K_eV": {"Cr": 0.0, "Ti": -0.66}, "in_equilibrium_with": ["the phases into which the crystal would decompose, in its place", "elemental Cr", "solid Ti₁₀Sb₇ (structure by analogy)", "solid TiSb from the Materials Project"]}, "unpaired_electrons": {"0": 2, "-1": 3, "-2": 4, "-3": 5}, "capture_of_a_carrier": {"charge_before": -1, "captures": "hole", "zero_phonon_line_eV": 0.61, "relaxation_energy_eV": 0.2, "mean_phonon_energy_meV": 15, "huang_rhys_factor": 13.6, "classical_barrier_to_nonradiative_capture_eV": 0.21, "emission_peak_if_radiative_eV": 0.41, "emission_width_at_300_K_eV": 0.24}}, "structure": {"origin_choice": 2, "cell": {"a": 9.975, "c": 7.267}, "sites": [["Ba", "8g", 0.25, 0.0228, 0.5653], ["Ti", "2a", 0.75, 0.25, 0.75], ["Sb", "8g", 0.25, 0.5249, 0.0484]], "relaxed_in": "r²SCAN+rVV10", "starting_structure": "a calculated one from the Alexandria database"}, "ground_state": {"method": "r²SCAN+rVV10", "program": "our DFT code", "energy_above_hull_meV_per_atom": 17, "magnetic_order": "none"}, "notes_on_the_results": {"notes": ["Aligned by the mean electrostatic potential, HSE06's valence-band top lies 0.16 eV below r²SCAN+rVV10's, and its conduction-band bottom 0.13 eV above r²SCAN+rVV10's, whose gap is 0.79 eV with the supercell's settings. These values leave out spin–orbit coupling, which narrows the ground state's gap by 0.15 eV. Unless it is said below, a deep level stays put while those edges move, so its depth changes by that edge's shift.", "No positive state was found to be stable in the gap (though the crossing (+1/0) lies only 0.17 eV inside the valence band).", "At a charge of 0, with two unpaired electrons and 80% of the atoms' spin on one Cr, it has 4 Sb at 2.64 Å, where Ti had 4 Sb at 2.68 Å. At a charge of −1, with three unpaired electrons and 86% of the atoms' spin on one Cr, it has 4 Sb at 2.70 Å, where Ti had 4 Sb at 2.68 Å. At a charge of −2, with four unpaired electrons and 88% of the atoms' spin on one Cr, it has 4 Sb at 2.76 Å, where Ti had 4 Sb at 2.68 Å. At a charge of −3, with five unpaired electrons and 84% of the atoms' spin on one Cr, it has 4 Sb at 2.81 Å and 4 Ba at 3.34 Å, where Ti had 4 Sb at 2.68 Å.", "These energies put the crystal 17 meV per atom above its competing phases of other formulas, which is within the functional's error, so it is taken as level with them, which narrows the chemical potentials' range or fixes them.", "At a charge of −1 the defect can capture a hole from the valence-band top, which frees 0.61 eV. The atoms then move, by 2.9 amu^½ Å in mass-weighted distance, and give 0.20 eV to phonons, so the emission peaks at 0.41 eV. Of that relaxation, 0.05 eV is the correction for the cell's size, mostly for the ions' polarisation beyond it. The motion and its forces are only those within the cell. By the forces that set off that motion, the phonons' mean energy is 15 meV, and so the Huang–Rhys factor is 14. That makes the band 0.13 eV wide at half its height in the cold, and 0.24 eV at 300 K. The two states' parabolas cross 0.21 eV up, which is the classical barrier to capture without light. Any error in HSE06's gap passes into these energies. Stiff modes rule the phonons' mean energy, so the Huang–Rhys factor is a lower bound. This isn't the light of a transition within Cr's own d or f shells, which wasn't calculated. In our tests in GaN, this method's emission peaks were 0.15 to 0.9 eV too low.", "Where Cr has a partly filled d or f shell, its levels are less sure, since r²SCAN misplaces such a shell. At a charge of +2 a state with two unpaired electrons lay lowest in PBEsol, but had some of its charge in a band. So the one that was kept, with no unpaired electrons, may be an excited state, and that charge more stable than it seems. That near the conduction-band bottom, and at so high a charge, (−1/−2) and (−2/−3) may not lie in the gap at all, given the error of the correction for the cell's size.", "These numbers aren't settled, and are only for information. With the Fermi level at the valence-band top, the formation energy came out at 7.64 eV at a charge of −4.", "At a charge of +1, where it isn't stable, the last carriers may be the band's own, which only so small a cell holds near the defect. The level (−2/−3) lies inside r²SCAN's own conduction band, and would leave the gap if it moved with that edge to HSE06's. The charge −1 is stable by only 0.10 eV, which is within this method's error, so it may not be stable at all. Only the nearest neighbours are listed, so longer bonds may be left out.", "The remaining notes are on the crystal's structure and ground state.", "Another structure of this formula, one built by analogy with a form of Ba₄TiAs₄, in space group P-43n, lies 17 meV per atom below the crystal."]}, "run_times": {"this_property": ["Our DFT code, r²SCAN single point, 2 runs (18 atoms): 16 s (16 k-points) and 27 s (54 k-points) on 4 vCPUs (AMD EPYC).", "Our DFT code, r²SCAN single point with band energies, 3 runs (18 atoms, 54 k-points): from 12 s (bands at 9 k-points) to 19 s (bands at 38 k-points) on 16 vCPUs (AMD EPYC), summing to 43 s.", "Our DFT code, HSE06 single point with band energies (18 atoms, 36 k-points, bands at 5 k-points): 5.9 min on 32 vCPUs (Intel Xeon).", "Our DFT code, r²SCAN single point with band energies (18 atoms, 36 k-points, bands at 4 k-points): 32 s on 4 vCPUs (Intel Xeon).", "Our DFT code, r²SCAN DFPT Γ-point phonons, permittivity and Born charges with their ground state (18 atoms, 54 k-points, further k-points of its own for the field's response): 1.8 min on 16 vCPUs (AMD EPYC).", "pydefect, finite-size charge corrections, 39 runs: 2 to 3 s each on 4 vCPUs, summing to 88 s.", "Its runs, timed or not, include those on the perfect crystal, and any on an element, but not those behind its hull of competing phases."]}}